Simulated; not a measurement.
{"formula": "BaB6", "space_group": "Pm-3m", "property": "relaxed structure and ground state", "method": {"name": "PBE+D3", "program": "dft", "in_general": "The crystal is relaxed with density functional theory in a plane-wave PAW code, using PBE+D3, with spin. That is PBE, a GGA functional, with the D3(BJ) correction for dispersion forces. DFT starts from a learned potential's guess (PET-MAD or PET-OMat) where that lies near the starting structure, and from the starting structure too where the guess goes far. A few collinear magnetic orders are tried wherever a moment survives, and the relaxation keeps the starting symmetry unless such an order lowers it. All this is at 0 K, for perfectly ordered crystals, without zero-point energy, spin–orbit coupling or a Hubbard U."}, "structure": {"cell": {"a": 4.237}, "sites": [["Ba", "1a", 0, 0, 0], ["B", "6f", 0.2045, 0.5, 0.5]], "relaxed_in": "PBE+D3", "starting_structure": "a measured one from the Crystallography Open Database", "before_relaxation": {"space_group": "Pm-3m", "cell": {"a": 4.268}, "sites": [["Ba", "1a", 0, 0, 0], ["B", "6f", 0.207, 0.5, 0.5]]}}, "values": {"volume_Å3_per_atom": 10.87, "density_g_per_cm3": 4.41, "formation_energy_eV_per_atom": -0.451, "band_gap_eV": 0.0, "magnetic_order": "none"}, "measured": ["Measured at an unlisted temperature: a = 4.268 Å (Comptes Rendus Hebdomadaires des Seances de l'Academie des Sciences 234, 2621, 1952; COD 1009052). The relaxed volume is 2.2% smaller. In the measured cell, the relaxed fractional coordinates put every atom within 0.02 Å of its measured place."], "notes_on_the_results": {"notes": ["Relaxed BaB₆: space group Pm-3m, 7 atoms in the primitive cell, 10.87 Å³ per atom, 4.41 g/cm³", "Neighbours: Ba has 24 B at 3.12 Å. B has 5 B (1 at 1.73 and 4 at 1.77 Å) and 4 Ba at 3.12 Å.", "Formation energy: −0.451 eV per atom, from bcc Ba (space group Im-3m) and α-rhombohedral B (space group R-3m).", "Magnetism: no moments survive from a start with parallel spins.", "Band gap (PBE+D3): none, as the valence and conduction bands overlap, by at least 0.05 eV. The density of states at the Fermi level, averaged over about 0.1 eV, is 0.03 per eV per atom."]}, "run_times": {"this_calculation": ["PBE+D3 single point, 5 runs (7 atoms): from 1 s (256 k-points, light settings) to 4 s (108 k-points, spin-polarised) on 4 vCPUs (Intel Xeon), summing to 12 s.", "PBE+D3 relaxation (7 atoms, 256 k-points, 6 steps): 12 s on 4 vCPUs (Intel Xeon).", "PBE+D3 single point with band energies, 4 runs (7 atoms, 9×9×9 k-mesh): from 2 s (bands at 13 k-points) to 13 s (bands at 341 k-points) on 4 vCPUs (Intel Xeon), summing to 21 s.", "s-dftd3, D3 dispersion energies at several volumes (7 atoms): 1 s on 4 vCPUs (AMD EPYC).", "Together these used 3.1 vCPU-minutes."]}}